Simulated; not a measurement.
{"formula": "LaSeF", "space_group": "P4/nmm", "property": "band gap", "method": {"name": "HSE06, without phonons or spin–orbit coupling, but for the values that name the coupling", "program": "dft", "known_error": "In our tests on 150 semiconductors to which it gave 1 to 4 eV, HSE06 missed the measured gap by 0.3 eV on average, and was up to about 1 eV too narrow in ionic ones."}, "notes": ["The change that spin–orbit coupling makes to the gap is from HSE06 made self-consistent with it.", "In our tests on 16 gaps under 4 eV, HSE06 with the coupling was 0.2 eV narrower than measured on average, and it can be 1 eV narrower in an ionic crystal."], "caution": "The crystal's structure or ground state is in some doubt; see the notes after the results.", "structure": {"origin_choice": 2, "cell": {"a": 4.157, "c": 7.171}, "sites": [["La", "2c", 0.25, 0.25, 0.2183], ["Se", "2c", 0.25, 0.25, 0.6515], ["F", "2a", 0.75, 0.25, 0]], "relaxed_in": "r²SCAN", "starting_structure": "a calculated one from the Alexandria database"}, "values": {"band_gap_eV": 1.99, "gap_type": "direct", "valence_top_at": "Γ", "conduction_bottom_at": "Γ", "least_direct_gap_eV": 1.99, "band_gap_with_spin_orbit_eV": 1.82, "least_direct_gap_with_spin_orbit_eV": 1.82}, "measured": ["Measured: band gap 2.2 eV.", "Measured: band gap 2.3 eV (powder, diffuse reflectance)."], "ground_state": {"method": "r²SCAN", "program": "dft", "energy_above_hull_meV_per_atom": 8, "band_gap_eV": 1.65, "magnetic_order": "none"}, "notes_on_the_results": {"notes": ["The remaining notes are on the crystal's structure and ground state.", "The crystal lies 8 meV per atom above another structure of this formula, one from the Materials Project in space group P6_3/mmc."]}, "run_times": {"this_property": ["HSE06 single point (6 atoms, 72 k-points): 8 s on 16 vCPUs (Intel Xeon).", "r²SCAN+SOC single point with band energies (6 atoms, 75 k-points, with a search for the band edges over many further k-points): 6 s on 16 vCPUs (AMD EPYC).", "HSE06+SOC single point (6 atoms, 72 k-points): 46 s on 16 vCPUs (AMD EPYC).", "Together these used 16 vCPU-minutes."]}}